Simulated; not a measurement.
{"formula": "Ca2HfS4", "space_group": "Cmmm", "property": "surface energy and band edges", "of": {"face": "(0 1 0)", "termination": "half a plane of HfS2, with S at 2.56 Å beneath it as cut"}, "method": {"name": "r²SCAN on a slab, with HSE06 for the band edges that are marked so", "program": "dft", "known_error": "In our tests on ten faces, ionisation energies were on average 0.4 eV off in HSE06 and 0.8 in r²SCAN, and up to 1.1 and 1.7 too low (MgO), and seven faces' affinities 0.3 and 0.4 eV off on average, and up to 0.9 and 1.2; the surface energy is untested."}, "notes": ["The band edges are the crystal's own, and leave out the face's states in the gap.", "The cut leaves half of one plane on each side, and a face that ends in a whole plane can have very different values.", "The cut breaks 6.4 Ca–S (2.81 Å) and 3.2 Hf–S (2.56 Å) bonds per nm², for the two new faces together.", "The slab is bare and stoichiometric. A learned potential (PET-OMat) chose its cut and starting positions, from which r²SCAN relaxed it, with its middle held. A reconstruction may have been missed.", "The values leave out spin–orbit coupling.", "The remaining notes are on the crystal's structure and ground state.", "The gap in r²SCAN is typically 20 to 30% too narrow, by our tests."], "structure": {"cell": {"a": 8.13, "b": 11.184, "c": 3.828}, "sites": [["Ca", "4e", 0.25, 0.25, 0], ["Hf", "2c", 0.5, 0, 0.5], ["S", "4g", 0.286, 0, 0], ["S", "4j", 0, 0.2713, 0.5]], "relaxed_in": "r²SCAN", "starting_structure": "a guess, made by putting other elements into another crystal's structure, and relaxing or resizing it with learned potentials", "slab": {"atoms": 56, "thickness_A": 22.4, "surface_cell": {"a": 3.83, "b": 16.26, "gamma": 90.0}}}, "values": {"surface_energy_J_per_m2": 0.53, "ionisation_energy_eV": 6.33, "electron_affinity_eV": 4.25, "ionisation_energy_hse06_eV": 6.67, "electron_affinity_hse06_eV": 4.03, "gap_at_face_eV": 1.89, "filled_surface_states_above_valence_top_eV": 0.19, "tensile_surface_stress_averaged_over_directions_N_per_m": 0.6, "outer_atoms_move_out_from_slab_middle_A": {"Hf": -0.32, "S": -0.01}}, "ground_state": {"method": "r²SCAN", "program": "dft", "energy_above_hull_meV_per_atom": 4, "magnetic_order": "none"}, "notes_on_the_results": {"notes": ["Another cut of this face gives 0.56 J/m², as the mean of its two sides."]}, "run_times": {"this_property": ["The learned potential PET-OMat, first guess at the structure, which DFT may not use (7 atoms): 6 s on 4 vCPUs (AMD EPYC).", "The learned potential PET-OMat, screening and relaxations of candidate slabs, 3 runs (at most 128 atoms): from 35 s (1 face) to 3.2 min (13 faces) on 16 vCPUs, summing to 4.5 min.", "r²SCAN relaxation in a fixed cell, 8 runs (cell with vacuum): from 15 s (21 atoms, 10 k-points, 4 steps) to 35 s (56 atoms, 5 k-points, 4 steps) on 16 vCPUs, summing to 3.1 min.", "r²SCAN single point, 13 runs: from 8 s (7 atoms, 81 k-points) to 55 s (28 atoms, 18 k-points, cell with vacuum) on 4 vCPUs (AMD EPYC), summing to 5.4 min.", "r²SCAN single point, 4 runs (cell with vacuum): from 15 s (42 atoms, 9 k-points) to 29 s (56 atoms, 12 k-points) on 16 vCPUs (AMD EPYC), summing to 85 s.", "r²SCAN single point with band energies, 4 runs (cell with vacuum): from 29 s (28 atoms, 18 k-points, bands at 26 k-points) to 74 s (56 atoms, 12 k-points, bands at 21 k-points) on 16 vCPUs (AMD EPYC), summing to 3.0 min.", "r²SCAN single point with band energies, 2 runs (7 atoms, 54 k-points, bands at 1 k-point): 7 s each on 4 vCPUs (AMD EPYC).", "HSE06 single point with band energies (7 atoms, 54 k-points, bands at 1 k-point): 12 s on 16 vCPUs (AMD EPYC).", "HSE06 single point, 4 runs (cell with vacuum): from 33 s (28 atoms, 4 k-points) to 2.6 min (42 atoms, 4 k-points) on 16 vCPUs, summing to 4.5 min.", "Together these used 4.9 vCPU-hours.", "These runs were for 4 cuts of its faces together."]}}